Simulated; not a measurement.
{"material": "amorphous Ti₈₃Al₁₇ oxide", "nominal_atomic_percent": {"Al": 5.83, "O": 65.69, "Ti": 28.47}, "how_its_cells_were_made": "The learned potential PET-MAD-S 1.6 cooled 6 melts of about 102 atoms (starting temperature 2900 to 3500 K) at 63 to 77 K/ps, with its pressure corrected to DFT's, to 45% of their starting temperature, and then to 300 K in a few ps. VASP, in r²SCAN+rVV10 without spin, then relaxed each glass's atoms and volume at 0 K. Springs kept the hot anions from pairing. So fast a quench leaves more disorder than a real glass has, and the composition may really crystallise or unmix.", "cell": "Number 4 of 6. One cell's values scatter about the glass's.", "atoms_in_the_cell": {"Al": 6, "O": 67, "Ti": 29}, "structure": {"method": "A learned potential's quench, last relaxed in r²SCAN+rVV10 by our DFT code.", "cubic_cell_side_angstrom": 10.403, "positions_angstrom": {"Al": [[3.9, 7.6, 3.25], [6.95, 0.61, 2.67], [3.0, 9.2, 0.94], [1.95, 5.54, 4.43], [5.27, 2.02, 4.35], [8.61, 2.81, 4.01]], "O": [[4.22, 8.04, 1.53], [10.4, 9.13, 5.86], [7.63, 2.77, 7.71], [9.61, 2.32, 9.33], [8.41, 6.0, 3.66], [5.88, 2.38, 6.16], [1.36, 1.59, 6.89], [3.07, 8.6, 9.68], [2.49, 9.13, 5.68], [7.35, 0.6, 9.13], [8.0, 3.98, 5.2], [0.54, 6.14, 5.33], [4.98, 1.18, 8.71], [0.13, 5.57, 2.35], [3.36, 3.26, 7.82], [6.31, 5.85, 5.3], [1.94, 3.89, 5.54], [4.18, 2.19, 2.74], [6.57, 9.77, 1.38], [8.38, 4.53, 0.01], [6.59, 7.44, 2.54], [2.33, 2.02, 9.73], [6.51, 6.62, 10.19], [6.17, 7.78, 7.26], [5.96, 3.79, 9.99], [3.2, 9.44, 3.35], [0.59, 0.16, 3.94], [8.39, 8.22, 8.75], [5.57, 9.1, 9.66], [6.33, 4.43, 2.28], [9.28, 1.65, 5.37], [9.0, 6.87, 6.59], [4.76, 7.98, 4.78], [4.56, 5.93, 3.05], [6.98, 2.15, 3.64], [9.72, 5.73, 8.82], [2.92, 10.1, 7.85], [5.64, 0.18, 3.9], [7.37, 5.16, 8.09], [10.27, 8.1, 3.4], [3.61, 3.6, 0.86], [8.69, 0.22, 3.11], [9.44, 0.16, 0.63], [3.8, 5.57, 9.66], [1.55, 6.87, 0.35], [1.23, 1.76, 1.88], [10.09, 4.0, 7.08], [3.36, 5.8, 5.57], [1.75, 5.24, 8.32], [1.08, 4.06, 0.39], [0.18, 10.13, 8.45], [9.18, 7.37, 0.79], [3.81, 7.41, 7.66], [0.03, 3.32, 4.03], [3.75, 1.32, 5.27], [5.08, 4.94, 7.21], [7.93, 10.31, 6.73], [5.26, 10.07, 6.73], [8.93, 3.12, 2.15], [4.67, 3.75, 4.51], [1.3, 9.28, 1.59], [1.14, 7.58, 7.83], [2.3, 4.41, 3.03], [2.2, 7.12, 3.49], [6.66, 1.71, 1.11], [3.89, 0.35, 0.76], [8.1, 8.57, 4.98]], "Ti": [[6.85, 4.1, 6.49], [4.93, 6.79, 6.15], [3.71, 4.02, 6.11], [6.6, 5.88, 3.46], [8.41, 6.68, 9.71], [9.25, 0.56, 9.33], [0.11, 0.28, 2.11], [8.88, 3.87, 8.67], [7.31, 3.49, 1.1], [0.3, 5.9, 7.24], [7.85, 8.36, 6.97], [5.65, 5.23, 9.13], [6.0, 8.08, 0.99], [1.24, 9.31, 7.24], [4.23, 10.04, 5.0], [9.17, 10.25, 4.94], [3.05, 1.87, 1.33], [6.51, 1.09, 7.38], [4.49, 9.03, 8.18], [1.56, 8.94, 4.12], [0.44, 2.79, 5.87], [0.35, 7.24, 1.67], [9.31, 7.11, 4.7], [4.07, 4.2, 2.67], [2.84, 1.53, 8.06], [0.37, 3.82, 2.18], [2.47, 4.0, 9.68], [2.5, 6.9, 9.17], [5.86, 0.52, 10.25]]}}, "density": {"method": "The volume that VASP's r²SCAN+rVV10 gave after the learned potential's quench.", "known_error": "It was 4% from the measured density (root mean square) in 45 oxide glasses and dense films.", "g_per_cm3": 3.87}, "thermal_conductivity": {"method": "Calculated by the harmonic theory of Allen and Feldman, in r²SCAN+rVV10 without spin, by our plane-wave PAW DFT code. That relaxed the cell's atoms again at its volume, to 0.003 eV/Å, and found its force constants by perturbation theory, at 500 eV and Γ. They were interpolated to 4×4×4 wavevectors, with the long-ranged forces of the Born charges. A mode's diffusivity sums its couplings to the others by the heat flux, and we gave that sum's delta function a Gaussian's standard deviation of 1.3 meV, which is four spacings of the lower half of the modes. The modes have Bose–Einstein statistics, and the structure is frozen at every temperature. Anharmonicity, the long free paths of sound waves, any electrons' heat and a film's interfaces are left out.", "known_error": "It usually reads low, and it failed its check on films. For about 55 bulk oxide glasses at room temperature, it gave a median 0.8 of the measured value, and 0.65 to 1.1 for eight in ten. About a quarter of those were measured as diffusivities, which we multiplied by our own heat capacities. For 19 oxide and nitride films the median was 0.8 too, but that range was 0.5 to 1.6, and it predicted the changes between one laboratory's films no better than assuming none. In–Zn and In–Ga–Zn oxides read 0.45 to 0.75, and no oxide of Hf or Zr could be checked. Other temperatures are nearly unchecked, and the cold values can be much lower still, as Si₃N₄'s was at 100 K.", "at_300_k_w_per_m_k": 1.3, "along_x_y_and_z_at_300_k_w_per_m_k": [1.25, 1.27, 1.37], "by_temperature_w_per_m_k": {"100 K": 0.564, "150 K": 0.844, "200 K": 1.05, "250 K": 1.19, "300 K": 1.3, "400 K": 1.43, "500 K": 1.5, "600 K": 1.55}}, "dielectric_response": {"method": "Perturbation theory in r²SCAN+rVV10 by our DFT code, on a shifted 2×2×2 mesh, with the ions' part from the harmonic modes at Γ. One soft mode can dominate that part in a cell.", "known_error": "These weren't themselves checked against measurements. In 356 oxide cells both constants were a median 2% above those of a method in VASP, whose static constant erred by about 25% against measured oxides. That one was 1.6 to 1.8 times too high for five of nine films with much La or Zr, and only 0.4 to 0.6 of the four highest measured constants, those of Nb₂O₅, SrTa₂O₆, LaLuO₃ and a bismuth borate.", "electronic_dielectric_constant": 5.27, "static_dielectric_constant": 25.2, "mean_born_charges_e": {"Al": 3.36, "O": -2.56, "Ti": 5.22}}, "run_times": ["r²SCAN+rVV10 relaxation, perturbation theory with a field and Allen–Feldman sums in our DFT code (102 atoms): 574 s on 16 vCPUs (Intel Xeon)."]}